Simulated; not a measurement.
{"formula": "Cu4O3", "space_group": "I4_1/amd", "property": "an insulator's band gap by Slater's half-occupation idea, a semilocal stand-in for GW", "method": {"name": "the DFT-1/2 method, starting from the crystal as relaxed in r²SCAN", "program": "VASP 6.6.1; Quantum ESPRESSO 7.5 for the free atoms' tabulated potentials", "run_in": "PBEsol-1/2", "in_general": "Ferreira, Marques and Teles's method (2008) adds to PBEsol the change in an atom's potential on losing half an electron, cut off to give the widest gap. It is self-consistent, without spin–orbit coupling. Against Tran and Blaha's measured gaps (2017), ours average 0.3 eV too wide for 32 semiconductors (at worst 1.0), and too narrow for five wide-gap oxides (0.5), seven wide-gap halides (1.0), and copper(I) oxide and halides (0.9). Quantum ESPRESSO's atomic code gives that change in the potential, and VASP the levels. Our own scripts trim the change, add it to the PAW data, choose the shells and radii, and find the band edges.", "caveats": ["The method is poor for magnets. In our tests the gaps of Fe₂O₃, MnO and NiO lay 0.6, 1.6 and 3.3 eV under the measured ones, Cr₂O₃'s wasn't widened, and CoO's and EuO's stayed closed. Both spins have the same correction here, but Doumont, Tran and Blaha (2019) did little better on the first five with one that depends on the spin. It can also err the other way: ferromagnetic GdN got a least direct gap of 1.9 eV, for a measured optical gap of 0.9 (Trodahl et al., 2007).", "Its base functional and its rule for d shells were kept here partly because the alternatives overshot measured gaps further, and this crystal may have been among those compared."]}, "notes": ["The method is poor for magnets. In our tests the gaps of Fe₂O₃, MnO and NiO lay 0.6, 1.6 and 3.3 eV under the measured ones, Cr₂O₃'s wasn't widened, and CoO's and EuO's stayed closed. Both spins have the same correction here, but Doumont, Tran and Blaha (2019) did little better on the first five with one that depends on the spin. It can also err the other way: ferromagnetic GdN got a least direct gap of 1.9 eV, for a measured optical gap of 0.9 (Trodahl et al., 2007)."], "caution": "Some of these results are doubtful; see the notes after them.", "structure": {"origin_choice": 2, "cell": {"a": 5.799, "c": 9.846}, "sites": [["Cu", "8c", 0, 0, 0], ["Cu", "8d", 0, 0, 0.5], ["O", "4a", 0, 0.75, 0.125], ["O", "8e", 0, 0.25, 0.1366]], "relaxed_in": "r²SCAN", "starting_structure": "a measured one from the Crystallography Open Database"}, "values": {"band_gap_in_PBEsol-1/2_in_eV": 0.26, "excess_of_the_least_direct_gap_over_the_band_gap_in_PBEsol-1/2_in_eV": 0}, "notes_on_the_results": {"notes": ["Band gap in PBEsol-1/2, by VASP, on the structure and in the magnetic order that r²SCAN gave: 0.26 eV, direct. That is in the zone of the magnetic cell, which is twice as large as the crystal's primitive cell and folds its bands. It began from free atoms with the ground state's moments, so a shell that has a choice of orbitals may have filled others than the ground state's.", "In plain PBEsol, the valence top's projection on the atoms' orbitals is 58% Cu d and 36% O p. Half an electron was taken from O 2p.", "The radii were scanned on a coarser k-mesh, where plain PBEsol gives no gap, and its bands overlap by at least 0.06 eV. With O 2p's potential cut off at 0.89, 1.04 and 1.21 Å, the gap is 0.23, 0.26 and 0.23 eV, against 0.00 without it, so 1.04 Å was taken. With Cu 3d's potential cut off at 0.45, 0.53 and 0.61 Å, the gap is 0.22, 0.18 and 0.13 eV, against 0.26 without it, so it was left out.", "With the correction, the projection is 82% Cu d and 12% O p at the valence top, and 78% Cu d and 17% O p at the conduction bottom. Both edges have much Cu d in them. The correction lowers all of a shell's orbitals alike, so the method is unreliable for such a gap.", "Band gap in r²SCAN itself, by our DFT code in the ground state: 0.60 eV, indirect.", "Moments within atomic spheres in PBEsol-1/2: Cu 0.02 to 0.57 μB (r²SCAN has 0.02 to 0.57)."], "on_the_method": {"caveats": ["Band gap in PBEsol-1/2, by VASP, on the structure and in the magnetic order that r²SCAN gave: 0.26 eV, direct. That is in the zone of the magnetic cell, which is twice as large as the crystal's primitive cell and folds its bands. It began from free atoms with the ground state's moments, so a shell that has a choice of orbitals may have filled others than the ground state's.", "With the correction, the projection is 82% Cu d and 12% O p at the valence top, and 78% Cu d and 17% O p at the conduction bottom. Both edges have much Cu d in them. The correction lowers all of a shell's orbitals alike, so the method is unreliable for such a gap."]}}, "run_times": {"this_calculation": ["VASP, PBEsol-1/2 ground state and band-edge search, with the coarser runs that choose the correction (28 atoms, 60 k-points, spin-polarised): 81 min on 16 vCPUs (AMD EPYC)."]}}